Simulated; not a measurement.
{"formula": "PbS", "space_group": "Fm-3m", "property": "the elastic constants, and the bulk, shear and Young's moduli", "method": {"name": "small strains, starting from the crystal as relaxed in BLYP", "program": "our DFT code", "run_in": "BLYP", "as_run": ["Our DFT code strained the relaxed crystal, in BLYP."], "in_general": "The cell is strained slightly along each independent direction, its atoms are relaxed, and the elastic constants are read from the stresses, in the ground state's own method and magnetic order. The moduli are Hill's means for a dense polycrystal at 0 K. They say how a perfect crystal gives at first, and nothing of when it yields or breaks. Our DFT code, VASP or ABINIT gives the forces and stresses, and our own scripts fit the constants to them. Outside our DFT code they also relax the atoms, and they correct VASP's stress for its cutoff."}, "notes": ["Our DFT code strained the relaxed crystal, in BLYP."], "structure": {"cell": {"a": 6.137}, "sites": [["Pb", "4a", 0, 0, 0], ["S", "4b", 0.5, 0.5, 0.5]], "relaxed_in": "BLYP", "starting_structure": "a measured one from the Crystallography Open Database"}, "values": {"bulk_modulus_in_GPa": 46, "shear_modulus_in_GPa": 28, "Young's_modulus_in_GPa": 70}, "notes_on_the_results": {"notes": ["Elastic constants in GPa (atoms relaxed under strains of about 1%): C₁₁ = 103, C₁₂ = 17.6, C₄₄ = 20.8.", "A polycrystal, by Hill's mean: bulk modulus 46.1 GPa, shear modulus 27.9 GPa, Young's modulus 69.6 GPa, Poisson's ratio 0.25."]}, "run_times": {"this_calculation": ["Our DFT code, BLYP relaxation in a fixed cell for the elastic constants, 2 runs (2 atoms, 7×7×7 k-mesh, 1 step): 2 s each on 4 vCPUs (Intel Xeon)."]}}